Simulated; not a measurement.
{"formula": "Na5Li3Ti5O14", "space_group": "P1", "property": "spin–orbit splittings at the band edges", "method": {"name": "r²SCAN with spin–orbit coupling", "program": "dft", "known_error": "In our tests on 11 semiconductors with no atom heavier than tellurium, r²SCAN's split-off energies were typically 5% under the measured ones (in Carrier and Wei, arXiv:cond-mat/0403409), while its gaps are usually too narrow, and its spin splittings have had only one test against measurement (Sakano et al., arXiv:1205.3005)."}, "notes": ["The bands, and so the gap, were made self-consistent with spin–orbit coupling, with no atom moved.", "Coordinates of k are in the reciprocal axes of the conventional cell.", "The remaining notes are on the crystal's structure and ground state.", "In a wide-gap oxide of Ti, V, Nb, Ta, Mo or W, the gap in r²SCAN is typically 0 to 15% below the measured edge of absorption, by our tests."], "caution": "The crystal's structure or ground state is in some doubt; see the notes after the results.", "values": {"r²SCAN_gap_without_the_coupling_eV": 3.68, "r²SCAN_gap_with_the_coupling_eV": 3.68, "valence_top_at": "Γ", "conduction_bottom_at": "zone-boundary point k = (0.5, 0, −0.5)", "valence_spin_splitting_meV": 0, "valence_spin_splitting_coefficient_α_eV_Å": "under 0.05", "conduction_spin_splitting_meV": 0, "conduction_spin_splitting_coefficient_α_eV_Å": "under 0.05"}, "structure": {"cell": {"a": 5.177, "b": 6.967, "c": 8.153, "alpha": 90.22, "beta": 101.2, "gamma": 97.33}, "sites": [["Na", "1a", 0, 0, 0], ["Na", "1a", 0.1336, 0.3091, 0.3158], ["Na", "1a", 0.3977, 0.8459, 0.849], ["Na", "1a", 0.5607, 0.1368, 0.144], ["Na", "1a", 0.8429, 0.7109, 0.7136], ["Li", "1a", 0.0542, 0.1527, 0.6438], ["Li", "1a", 0.3434, 0.7119, 0.2153], ["Li", "1a", 0.6619, 0.4691, 0.4171], ["Ti", "1a", 0.1866, 0.4259, 0.9309], ["Ti", "1a", 0.498, 0.9894, 0.4971], ["Ti", "1a", 0.6134, 0.282, 0.7692], ["Ti", "1a", 0.7632, 0.5798, 0.0864], ["Ti", "1a", 0.9371, 0.8595, 0.3701], ["O", "1a", 0.0847, 0.6738, 0.9819], ["O", "1a", 0.1682, 0.8833, 0.5768], ["O", "1a", 0.2385, 0.9821, 0.2843], ["O", "1a", 0.32, 0.1796, 0.8792], ["O", "1a", 0.4319, 0.2691, 0.5539], ["O", "1a", 0.4558, 0.4499, 0.1598], ["O", "1a", 0.5269, 0.5366, 0.8549], ["O", "1a", 0.6121, 0.7512, 0.4552], ["O", "1a", 0.6929, 0.8286, 0.1226], ["O", "1a", 0.7036, 0.0262, 0.7308], ["O", "1a", 0.796, 0.1014, 0.4036], ["O", "1a", 0.8921, 0.3121, 0.0257], ["O", "1a", 0.9479, 0.4033, 0.7208], ["O", "1a", 0.9719, 0.5952, 0.3061]], "relaxed_in": "r²SCAN", "starting_structure": "a calculated one from the Materials Project"}, "ground_state": {"method": "r²SCAN", "program": "dft", "energy_above_hull_meV_per_atom": 17, "magnetic_order": "none"}, "notes_on_the_results": {"notes": ["Without the coupling, neither edge is a threefold level that lies clear of the other bands, so no split-off energy is given.", "Spins at the valence edge: the band's two branches lie within 1 meV of each other. Near Γ they have no splitting that is linear in k, or one with a coefficient under 0.05 eV Å. The fit gives about 0.039, which is too small to be resolved here.", "Spins at the conduction edge: the band's two branches lie within 1 meV of each other. Near the zone-boundary point k = (0.5, 0, −0.5) they have no splitting that is linear in k, or one with a coefficient under 0.05 eV Å. The fit gives about 0.006, which is too small to be resolved here.", "The remaining notes are on the crystal's structure and ground state.", "Learned potentials relaxed some other structures of this formula and put them higher, and DFT didn't calculate them, so one may still be lower."]}, "run_times": {"this_property": ["r²SCAN+SOC single point with band energies (27 atoms, 40 k-points, with a search for the band edges over many further k-points): 1.9 min on 16 vCPUs (Intel Xeon)."]}}